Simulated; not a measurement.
{"formula": "CdNpI6", "space_group": "P-31m", "property": "altermagnetism and spin splitting", "method": {"name": "r²SCAN+rVV10", "program": "dft", "known_error": "Its classing of a given order agreed with a second analysis for all 137 antiferromagnets in our tests, so it is as sure as the calculated order and structure."}, "notes": ["The values leave out spin–orbit coupling.", "The remaining notes are on the crystal's structure and ground state.", "A partly filled 5f shell has several states in r²SCAN, and a calculation can end in one that is up to 0.1 eV per atom above the lowest, with another gap and another ranking of the magnetic orders.", "The moments on neptunium are the spins alone, without the orbital moment, which opposes the spin and is usually as large or larger. The real moments on neptunium, and their order, may be quite different, or they may vanish.", "r²SCAN puts the filled 5f levels of neptunium too high and the empty ones too low, so the real gap may be much wider than r²SCAN's, as it was by 1.5 to 2 eV in our tests of three dioxides.", "r²SCAN+rVV10 can choose the wrong magnetic order, or give one to a crystal that really has none."], "structure": {"cell": {"a": 7.296, "c": 7.168}, "sites": [["Cd", "1a", 0, 0, 0], ["Np", "1b", 0, 0, 0.5], ["I", "6k", 0.3295, 0, 0.2498]], "relaxed_in": "r²SCAN+rVV10", "starting_structure": "a calculated one from the Alexandria database"}, "values": {"is_altermagnet": false, "largest_spin_moment_within_a_sphere_μB": 3.15}, "ground_state": {"method": "r²SCAN+rVV10", "program": "dft", "energy_above_hull_meV_per_atom": 32, "magnetic_order": "antiferromagnetic"}, "notes_on_the_results": {"notes": ["In the calculated order, spins are parallel out to 7.17 Å, and opposed in 2/3 of the Np–Np pairs at 7.30 Å and in 2/3 at 10.23 Å. The real crystal's pattern can be another.", "It isn't an altermagnet, since a translation takes one spin's atoms to the other's, which makes the two spins' bands the same at every k-point. None of the orders that were searched is one.", "The remaining notes are on the crystal's structure and ground state.", "The crystal's relaxation began in space group C2/m with 8 atoms in the primitive cell, and ended within 0.03 Å of the higher symmetry of space group P-31m."]}}